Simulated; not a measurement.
{"formula": "Cs6SI2Br2", "space_group": "C2/m", "property": "Bader charges", "method": {"name": "r²SCAN+rVV10, with Bader's analysis of the density", "program": "our DFT code", "known_error": "In our tests on over 100 crystals, our DFT code's and VASP's mean charges of an element differed by 0.01 e in the median, and by about 0.3 e at most, in perchlorates, where our DFT code's match a calculation with all the electrons."}, "notes": ["A Bader charge is not an oxidation state: in a salt it's usually smaller, and in an alloy it also counts how the atoms share the space.", "Our own script averages the atoms' charges, and gives any maximum of the density on a bond between two like atoms of a non-metal or metalloid to those atoms.", "The values leave out spin–orbit coupling.", "The remaining notes are on the crystal's structure and ground state.", "The gap in r²SCAN+rVV10 is typically 20 to 30% too narrow, by our tests."], "values": {"mean_charges_e": {"Cs": 0.8, "S": -1.49, "I": -0.83, "Br": -0.84}, "mean_basin_volumes_Å3": {"Cs": 41.7, "S": 46.1, "I": 63.6, "Br": 48.3}}, "structure": {"cell": {"a": 9.1, "b": 15.251, "c": 9.252, "beta": 108.54}, "sites": [["Cs", "4i", 0.2249, 0, 0.7796], ["Cs", "8j", 0.2216, 0.1627, 0.2101], ["S", "2a", 0, 0, 0], ["I", "4h", 0, 0.1784, 0.5], ["Br", "4g", 0, 0.3411, 0]], "relaxed_in": "r²SCAN+rVV10", "starting_structure": "a calculated one from the Alexandria database"}, "ground_state": {"method": "r²SCAN+rVV10", "program": "our DFT code", "energy_above_hull_meV_per_atom": 82, "magnetic_order": "none"}, "notes_on_the_results": {"notes": ["The basins leave out 15% of the cell, where the density is under 0.001 electrons per bohr³."]}, "run_times": {"this_property": ["Our DFT code, r²SCAN+rVV10 single point with Bader charges (11 atoms, 64 k-points): 19 s on 16 vCPUs (Intel Xeon)."]}}